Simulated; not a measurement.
{"material": "SrRh6As4", "space_group": "P-6m2 (187)", "method": "Plane-wave PAW DFT in our DFT code, on a perfect, fully ordered crystal, which may really be disordered, or stable only at another pressure or temperature. The main method, r²SCAN, relaxed it at 0 K within its space group, and searched its primitive cell for a lower electronic or magnetic state. Its Fermi surface is in r²SCAN, PBEsol, LAK (the meta-GGA of Lebeda, Aschebrock and Kümmel), HSE06 and r²SCAN with spin–orbit coupling, all from that structure and any moments, with no further search. Spin–orbit coupling is left out unless it's named. The interpolated bands were cut into sheets at a row of energies, for a thermal mean at 295 K, and Chambers's formula was summed over the electrons' semiclassical orbits on them, without magnetic breakdown. Except in any section on phonons, the scattering isn't calculated. Every state is assumed to have either the same mean free path λ or the same relaxation time, whose size then cancels from the weak-field Hall coefficient. In r²SCAN with spin–orbit coupling the sheets are the program's coarser ones, since the run with the usual ones failed. The Hall tensors for assumed scattering in r²SCAN with spin–orbit coupling, at 295 K, and any bands' parts of them, come instead from further runs, in which our own code summed the weak-field limit of Chambers's formula over the sheets' triangles, with no orbits. Those sheets were cut at the usual accuracy.", "definitions": "The Hall tensor R is that of E = (R B) × J, and is negative for electrons. Its mean is a third of its trace. The Hall density is 1/|eR|, from that mean, and counts the carriers only for a single round pocket. ρλ is the resistivity times an equal path, and its mean is that of the mean conductivity. The Hall mobility is the size of the mean R over the mean resistivity, so in an anisotropic metal it mixes directions. It's left out where the anisotropy is extreme, or puts it above the mobility for every choice of axes. The ballistic conductance is per area of the named plane. x lies along a, y in the plane of a and b, and z at right angles to both.", "tests": "Our tests, as shares of a Hall tensor's largest component (or of 0.5e-10 m³/C, if that is more), for assumed scattering: in the main method, finer meshes and sheets moved about 4,000 metals' tensors at 0 K by a median 0.3%, about one in 100 by over 10%, and the worst by 56%. Our own sum over the triangles stands in for the orbits where the usual sheets failed, where ρλ differs over tenfold between directions, or where the tensors at 0 and 295 K lie very far apart. In PBEsol, VASP with BoltzTraP2 repeated 131 cells of up to 8 atoms within a median 2.5% for equal paths and 5% for equal times, though a tenth were over about 20% off, and the worst 73%. The finer settings moved the mean transverse magnetoresistance at 100 T nm by a median 0.3% of itself and up to 20%, where it's over 0.001%. HSE06's k-mesh is twice as coarse as the others', and neither it nor the phonons' meshes were tested.", "lab_check": "Our Hall coefficients missed their lab check, which was fixed beforehand for equal paths. In 15 nonmagnetic compounds at room temperature, two of them silicides and none an aluminide, the main method's differed from the measured ones by a median 59%, with one sign wrong, and 5 of 14 elements' signs were wrong too. For equal times the compounds' differed by 57%, with no sign wrong. With the phonons' own scattering they differed by 39%, with no sign wrong, in the 14 that gave a value. Most of the measurements are of films or were read off figures, and three doubtful ones were left out. Other studies of three of our worst misses, which we looked for only afterwards, differ from those used by up to tenfold and lie nearer to ours, so these figures may overstate our errors up to twofold.", "series": ["Crystals in P-6m2 with 1+3 As, 3+3 Rh and 1 X in the primitive cell: Hall coefficients"], "doubts": ["Some of these results are doubtful; see the notes after them."], "with_the_phonons'_scattering": "Its phonons weren't calculated, so its stability is unchecked too.", "Hall_coefficient_at_295_K_for_assumed_scattering_1e-10_m3_C": {"r²SCAN": {"equal_mean_free_paths": {"field along a": -1.31, "field along c": -0.176, "mean": -0.935}, "equal_relaxation_times": {"field along a": -1.69, "field along c": 0.71, "mean": -0.893}}, "PBEsol": {"equal_mean_free_paths": {"field along a": -1.25, "field along c": -0.6, "mean": -1.03}, "equal_relaxation_times": {"field along a": -1.61, "field along c": 0.37, "mean": -0.95}}, "LAK": {"equal_mean_free_paths": {"field along a": -1.31, "field along c": 0.146, "mean": -0.822}, "equal_relaxation_times": {"field along a": -1.75, "field along c": 0.764, "mean": -0.912}}, "HSE06": {"equal_mean_free_paths": {"field along a": -1.27, "field along c": 1.03, "mean": -0.506}, "equal_relaxation_times": {"field along a": -2.32, "field along c": 0.952, "mean": -1.23}}, "r²SCAN with spin–orbit coupling": {"equal_mean_free_paths": {"field along a": -1.28, "field along c": 0.616, "mean": -0.649}, "equal_relaxation_times": {"field along a": -1.83, "field along c": 1.02, "mean": -0.878}}}, "its_mean_for_equal_paths": {"sign": "All 5 methods with a value have it negative, though they share that assumption.", "range_across_methods_1e-10_m3_C": 0.524, "as_percent_of_their_mean_size": 66.0}, "from_that_mean": {"r²SCAN": {"sign": "as of electrons", "Hall_density_1e22_per_cm3": 6.68, "Hall_density_per_atom": 1.06, "Hall_mobility_for_each_nm_of_path_cm2_V_s": 0.495}, "PBEsol": {"sign": "as of electrons", "Hall_density_1e22_per_cm3": 6.04, "Hall_density_per_atom": 0.956, "Hall_mobility_for_each_nm_of_path_cm2_V_s": 0.545}, "LAK": {"sign": "as of electrons", "Hall_density_1e22_per_cm3": 7.59, "Hall_density_per_atom": 1.2, "Hall_mobility_for_each_nm_of_path_cm2_V_s": 0.436}, "HSE06": {"sign": "as of electrons", "Hall_density_1e22_per_cm3": 12.3, "Hall_density_per_atom": 1.95, "Hall_mobility_for_each_nm_of_path_cm2_V_s": 0.267}, "r²SCAN with spin–orbit coupling": {"sign": "as of electrons", "Hall_density_1e22_per_cm3": 9.62, "Hall_density_per_atom": 1.52, "Hall_mobility_for_each_nm_of_path_cm2_V_s": 0.336}}, "by_band_in_r²SCAN_for_equal_paths": {"about": "The bands near the Fermi level, upwards in energy, but for those with next to no part. Two that a screw axis sticks together on a face of the zone count as one.", "bands": [{"percent_of_the_conductivity": 0.1, "part_of_the_mean_Hall_coefficient_1e-10_m3_C": 0.046}, {"percent_of_the_conductivity": 65.4, "part_of_the_mean_Hall_coefficient_1e-10_m3_C": 2.39}, {"percent_of_the_conductivity": 26.9, "part_of_the_mean_Hall_coefficient_1e-10_m3_C": -2.38}, {"percent_of_the_conductivity": 7.6, "part_of_the_mean_Hall_coefficient_1e-10_m3_C": -0.992}]}, "magnetoresistance": {"about": "The rise of the resistivity in a field, in % and to no finer than 0.001, for equal paths. It depends only on the field times the path. A mean is over fields and currents along x, y and z. These values have no lab check.", "transverse_mean": {"r²SCAN": {"100 T nm": 1.3, "1000 T nm": 39.0}, "PBEsol": {"100 T nm": 1.3, "1000 T nm": 39.0}, "LAK": {"100 T nm": 1.3, "1000 T nm": 40.0}, "HSE06": {"100 T nm": 1.3, "1000 T nm": 41.0}, "r²SCAN with spin–orbit coupling": {"100 T nm": 1.2, "1000 T nm": 40.0}}, "longitudinal_mean": {"r²SCAN": {"100 T nm": 0.7, "1000 T nm": 15.0}, "PBEsol": {"100 T nm": 0.7, "1000 T nm": 15.0}, "LAK": {"100 T nm": 0.71, "1000 T nm": 15.0}, "HSE06": {"100 T nm": 0.74, "1000 T nm": 17.0}, "r²SCAN with spin–orbit coupling": {"100 T nm": 0.67, "1000 T nm": 15.0}}, "in_r²SCAN_at_100_T_nm": {"field along x": {"current along x": 0.69, "current along y": 1.2, "current along z": 1.6}, "field along y": {"current along x": 1.2, "current along y": 0.7, "current along z": 1.6}, "field along z": {"current along x": 0.98, "current along y": 0.98, "current along z": 0.71}}}, "Fermi_surface": {"r²SCAN": {"rho_lambda_1e-16_ohm_m2": {"along a": 18.9, "along c": 18.9, "mean": 18.9}, "mean_speed_1e5_m_s": 3.63, "ballistic_conductance_1e15_S_m2": {"(0001)": 0.403, "(10-10)": 0.386, "(11-20)": 0.396, "(10-11)": 0.395}}, "PBEsol": {"rho_lambda_1e-16_ohm_m2": {"along a": 18.9, "along c": 19.1, "mean": 19.0}, "mean_speed_1e5_m_s": 3.46, "ballistic_conductance_1e15_S_m2": {"(0001)": 0.4, "(10-10)": 0.384, "(11-20)": 0.395, "(10-11)": 0.393}}, "LAK": {"rho_lambda_1e-16_ohm_m2": {"along a": 19.0, "along c": 18.5, "mean": 18.8}, "mean_speed_1e5_m_s": 3.68, "ballistic_conductance_1e15_S_m2": {"(0001)": 0.41, "(10-10)": 0.385, "(11-20)": 0.394, "(10-11)": 0.398}}, "HSE06": {"rho_lambda_1e-16_ohm_m2": {"along a": 19.3, "along c": 18.3, "mean": 19.0}, "mean_speed_1e5_m_s": 4.46, "ballistic_conductance_1e15_S_m2": {"(0001)": 0.414, "(10-10)": 0.38, "(11-20)": 0.389, "(10-11)": 0.397}}, "r²SCAN with spin–orbit coupling": {"rho_lambda_1e-16_ohm_m2": {"along a": 19.1, "along c": 19.8, "mean": 19.3}, "mean_speed_1e5_m_s": 3.51, "ballistic_conductance_1e15_S_m2": {"(0001)": 0.387, "(10-10)": 0.38, "(11-20)": 0.388, "(10-11)": 0.383}}}, "at_0_K": {"Hall_coefficient_1e-10_m3_C": {"r²SCAN": {"equal_mean_free_paths": {"field along a": -1.44, "field along c": -0.247, "mean": -1.04}, "equal_relaxation_times": {"field along a": -1.62, "field along c": 0.866, "mean": -0.789}}}, "largest_change_of_a_component_with_finer_meshes_and_sheets_in_r²SCAN": {"equal_mean_free_paths": {"1e-10_m3_C": 0.002, "percent_of_the_largest_component": 0.2}, "equal_relaxation_times": {"1e-10_m3_C": 0.015, "percent_of_the_largest_component": 0.9}}}, "copper_calculated_likewise": {"Hall_coefficient_at_295_K_1e-10_m3_C": {"with_the_phonons'_scattering": {"r²SCAN": -0.399, "PBEsol": -0.389, "RPBE": -0.477}, "equal_mean_free_paths": {"r²SCAN": -0.357, "PBEsol": -0.358, "LAK": -0.35, "HSE06": -0.375}, "equal_relaxation_times": {"r²SCAN": -0.452, "PBEsol": -0.453, "LAK": -0.444, "HSE06": -0.472}}, "transverse_magnetoresistance_at_100_T_nm_percent": {"r²SCAN": 0.027, "PBEsol": 0.027, "LAK": 0.027, "HSE06": 0.028}}, "structure_in_r²SCAN": {"conventional_cell": {"lengths_A": [7.2407, 7.2407, 3.8374], "angles_deg": [90.0, 90.0, 120.0]}, "primitive_vectors_A": [[7.2407, 0.0, 0.0], [-3.6204, 6.2706, 0.0], [0.0, 0.0, 3.8374]], "fractional_sites": [["Sr", 0.0, 0.0, 0.0], ["Rh", 0.5347, 0.4653, 0.0], ["Rh", 0.5347, 0.0693, 0.0], ["Rh", 0.9307, 0.4653, 0.0], ["Rh", 0.2022, 0.7978, 0.5], ["Rh", 0.2022, 0.4043, 0.5], ["Rh", 0.5957, 0.7978, 0.5], ["As", 0.3333, 0.6667, 0.0], ["As", 0.8093, 0.1907, 0.5], ["As", 0.8093, 0.6186, 0.5], ["As", 0.3814, 0.1907, 0.5]]}, "notes_on_the_results": {"doubts": ["In HSE06 the program warned of a possible lower state, with a gap or unpaired spins, though true metals can get that warning too. None was searched for.", "For a field along at least one axis, the Hall coefficient's sign depends on the scattering.", "In r²SCAN its bands' parts of the mean Hall coefficient for equal paths nearly cancel, so unequal scattering could change even its sign.", "In r²SCAN with spin–orbit coupling the Hall tensor's terms change sharply with energy, which our row of energies may not resolve, so at 295 K it may be 10% off or more."]}, "run_times": ["r²SCAN relaxation of the crystal, with a search for lower electronic states, in our DFT code (11 atoms): 317 s on 32 vCPUs (Intel Xeon).", "r²SCAN Fermi sheets at 295 K, with their orbits in a magnetic field, in our DFT code (11 atoms): 384 s on 16 vCPUs (Intel Xeon).", "r²SCAN Fermi sheets at 0 K, with their orbits in a magnetic field, in our DFT code, 2 runs (11 atoms): 22 to 65 s each on 16 vCPUs (AMD EPYC, Intel Xeon).", "PBEsol Fermi sheets at 295 K, with their orbits in a magnetic field, in our DFT code (11 atoms): 150 s on 16 vCPUs (AMD EPYC).", "LAK Fermi sheets at 295 K, with their orbits in a magnetic field, in our DFT code (11 atoms): 221 s on 16 vCPUs (Intel Xeon).", "HSE06 Fermi sheets at 295 K, with their orbits in a magnetic field, in our DFT code (11 atoms): 293 s on 16 vCPUs (AMD EPYC).", "r²SCAN with spin–orbit coupling Fermi sheets at 295 K, with their orbits in a magnetic field, in our DFT code, in which at least one calculation stopped for want of memory: 141 s on 16 vCPUs (AMD EPYC).", "r²SCAN with spin–orbit coupling Fermi sheets at 295 K, with their orbits in a magnetic field, in our DFT code (11 atoms): 157 s on 16 vCPUs (Intel Xeon).", "r²SCAN with spin–orbit coupling Fermi sheets at 295 K, for the sum over their triangles, in our DFT code, 2 runs (11 atoms): 169 to 592 s each on 16 vCPUs (Intel Xeon)."]}